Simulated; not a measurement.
{"formula": "ZrMo2O8", "space_group": "C2/c", "property": "band gap", "method": {"name": "HSE06, without phonons or spin–orbit coupling, but for the values that name the coupling", "program": "dft", "known_error": "In our tests on 35 oxides of early transition metals to which it gave over 4 eV, HSE06's gap was always wider than the measured one, mostly an edge of absorption, by 1.0 eV on average."}, "notes": ["Coordinates of k are in the reciprocal axes of the conventional cell."], "values": {"band_gap_eV": 4.35, "gap_type": "indirect", "valence_top_at": "zone-boundary point k = (1, 0, 0)", "conduction_bottom_at": "Γ", "least_direct_gap_eV": 4.45, "least_direct_gap_at": "Γ", "band_gap_with_spin_orbit_eV": 4.35}, "structure": {"cell": {"a": 11.483, "b": 7.919, "c": 7.48, "beta": 122.29}, "sites": [["Zr", "4e", 0, 0.0198, 0.25], ["Mo", "8f", 0.2172, 0.2782, 0.7584], ["O", "8f", 0.0939, 0.1134, 0.5805], ["O", "8f", 0.1324, 0.4619, 0.6655], ["O", "8f", 0.1465, 0.2036, 0.2871], ["O", "8f", 0.1536, 0.1646, 0.9384]], "relaxed_in": "r²SCAN", "starting_structure": "a measured one from the Crystallography Open Database"}, "ground_state": {"method": "r²SCAN", "program": "dft", "energy_above_hull_meV_per_atom": 0, "band_gap_eV": 3.32, "magnetic_order": "none"}, "notes_on_the_results": {"notes": ["Spin–orbit coupling doesn't change the gap in r²SCAN on this structure, and so is taken not to change HSE06's."]}, "run_times": {"this_property": ["HSE06 single point with band energies (22 atoms, 3×3×3 k-mesh, bands at 2 k-points): 53 s on 16 vCPUs (AMD EPYC).", "r²SCAN+SOC single point with band energies (22 atoms, 36 k-points, with a search for the band edges): 5.6 min on 16 vCPUs (AMD EPYC).", "Together these used 1.7 vCPU-hours.", "Of these, the runs added for a study of the band edges with spin–orbit coupling used 90 vCPU-minutes."]}}